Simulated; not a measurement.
{"step": "SiH2I2* → SiHI2* + H*", "face": "PtSi(011)", "about": "Part of a network of reactions for the thermal atomic layer deposition of PtSi on itself. The slab was cut from the crystal at rev-vdW-DF2's lattice (a = 5.657, b = 3.626, c = 5.967 Å), and is 8.2 Å thick, with its lowest 50% of atoms held and Si outermost. In rev-vdW-DF2 it had the lowest surface energy of 37 endings of 9 low-index faces that aren't polar, each in its smallest cell, at chemical potentials midway between those of the film's equilibria with its two neighbouring solids. In rev-vdW-DF2's tests of this slab with Cl, CO and an adatom, a finer k-mesh than the energies' moved an energy of adsorption by up to 0.02 eV (1.4%), and more held layers by 0.11 eV (9.7%), where the percentages are of those energies' mean size.", "method": "Plane-wave PAW DFT in our DFT code. rev-vdW-DF2 made the structures and vibrations, from starts that learned potentials proposed, and r²SCAN+rVV10, optB88-vdW and RPBE are single points on those structures. optB88-vdW is close kin to rev-vdW-DF2, so their agreement shows little, and RPBE has no dispersion, so it binds large fragments too weakly. A star marks what is adsorbed. Each fragment is alone in its cell on a clean face, where a film that grows is crowded and rough. Energies are electronic, with no zero-point energy unless they say so. The slab is Pt48Si48, with its lowest 48 atoms held, in a cell of 1.58 nm² by 25 Å, with a dipole correction. Its k-mesh is 2×2 shifted for structures and 2×2 shifted for energies, which are extrapolated from a Gaussian smearing of 0.2 eV. Each energy had a search for lower electronic states. rev-vdW-DF2's also tested for a magnet, and the other methods have spin only where it found one. Wavenumbers are with the slab held still, so by the reduced mass the stretch of a bond to one of its atoms is too low, by up to about half where that atom is much the lighter. Reactants and products are each at their lowest found, and apart, from runs that aren't among those timed here. For a metal complex that any cycle doses, a whole silane, H2, O2, O3 and N2O, that is only among the forms in which it lands from the gas. Free molecules and solids were relaxed in rev-vdW-DF2 too, in cells and meshes of their own, and each method has one cutoff for them and the slab. Atoms count as bonded within 1.22 times the sum of their covalent radii plus 0.1 Å, and hollows of different stacking aren't told apart.", "search": "The learned potential PET-MAD began 18 scans and 40 guesses with the bonds half made, and refined the lowest, which it also tried at 24 other places. Another learned potential climbed from 32 copies of the lowest tops. DFT tried 4 of the lowest paths, and a lower one may exist. Moves between sites and conformers are taken to be faster than the step. One calculator jumped between all these structures, which is the likely cause of any warning on its trajectory's energy.", "known_errors": ["Against 15 barriers of small molecules on Ru, Rh, Ir and NiAl, derived from measurements (three are those of functionals that match molecular beams, one of them RPBE), the mean absolute error was 0.41 eV (46% of the mean size) in rev-vdW-DF2, 0.50 (55%) in r²SCAN+rVV10, 0.35 (39%) in optB88-vdW and 0.16 (18%) in RPBE. On average rev-vdW-DF2 put the 7 from the gas 0.56 eV (77%) too low, the 5 splittings on the surface 0.29 eV (31%) too low and the 3 recombinations 0.28 eV (22%) too high. In rev-vdW-DF2, 29 differences between them of over 0.2 eV (0.87 on average) were 58% off, and 86% had the right sign. So rev-vdW-DF2 missed our pass mark (0.2 eV and 25%, with differences under 50% off and 85% right in sign). RPBE met it. Trends between faces are barely tested. No measured case had a halogen, a precursor or a large ligand, or was on Mo or a silicide.", "A random 162 steps were searched again on PET-MAD alone, about three times as hard and from another seed. In rev-vdW-DF2 its top was over 0.1 eV lower (about 14% of a typical barrier) in 24, and that much higher in 11. Only 10 of the lower ones were converged saddles that lead to the products, and those were at most 0.5 eV lower.", "As a test of the program alone, VASP made r²SCAN+rVV10 single points on the same structures for 1099 steps of smaller fragments without spin. Its barriers differed from our DFT code's by a mean 0.004 eV (0.6% of their mean size), and by at most 0.03."], "outcome": "The top is a saddle that was converged on DFT's forces, with a negative curvature along its mode. DFT relaxations from its two sides gave the structures before and after it. Those could stop at 0.05 eV/Å, so either may be a shelf and no true minimum.", "top_above_the_reactants_eV": {"rev-vdW-DF2": 0.34, "r²SCAN+rVV10": 0.34, "optB88-vdW": 0.46, "RPBE": 0.47, "range": "0.13 eV, 32% of their mean size (0.12 eV without RPBE)"}, "top_above_the_free_molecule_eV": {"rev-vdW-DF2": -0.24, "r²SCAN+rVV10": -0.3, "optB88-vdW": -0.21, "RPBE": 0.76, "range": "1.06 eV, 281% of their mean size (0.09 eV without RPBE)", "signs": "differ, but only by RPBE's"}, "reaction_energy_eV": {"rev-vdW-DF2": -1.37, "r²SCAN+rVV10": -1.63, "optB88-vdW": -1.33, "RPBE": -1.51, "range": "0.30 eV, 21% of their mean size (0.30 eV without RPBE)", "signs": "agree"}, "rates": {"about": "By transition-state theory, at kT/h over the highest in free energy of the top and the two sides, with no tunnelling, diffusion or count of equivalent paths. Where two fragments meet, a constant is per site, and is to be multiplied by both coverages. The adsorbate's atoms vibrate harmonically on a rigid slab, with imaginary modes and those under 50 cm⁻¹ raised to that, which understates the entropy of what is loosely bound.", "°C": [200, 300, 400], "forward": {"rev-vdW-DF2_zero_point_change_to_the_top_eV": -0.11, "rev-vdW-DF2_prefactor_over_the_top_at_300_°C_per_s": "1.9e+12", "log10_rate_constant_per_s": {"rev-vdW-DF2": [9.9, 10.3, 10.7], "r²SCAN+rVV10": [9.8, 10.3, 10.6], "optB88-vdW": [8.6, 9.3, 9.8], "RPBE": [8.4, 9.1, 9.6], "range": [1.5, 1.2, 1.1], "range_without_RPBE": [1.3, 1.0, 0.9]}}, "backward": {"rev-vdW-DF2_zero_point_change_to_the_top_eV": -0.11, "rev-vdW-DF2_prefactor_over_the_top_at_300_°C_per_s": "6.4e+12", "log10_rate_constant_per_s": {"rev-vdW-DF2": [-4.3, -1.3, 0.9], "r²SCAN+rVV10": [-7.1, -3.6, -1.1], "optB88-vdW": [-5.1, -1.9, 0.3], "RPBE": [-7.2, -3.7, -1.2], "range": [2.9, 2.4, 2.1], "range_without_RPBE": [2.8, 2.3, 2.0]}}, "from_the_gas": {"about": "Of an ideal gas that is trapped at every collision, and then either leaves or takes this step, on 15 sites a nm².", "collisions_per_site_and_s_at_10_Pa": [4800.0, 4400.0, 4000.0], "log10_chance_per_collision": {"rev-vdW-DF2": [-1.4, -1.8, -2.0], "r²SCAN+rVV10": [-0.8, -1.3, -1.6], "optB88-vdW": [-1.7, -2.0, -2.3], "RPBE": [-12.0, -10.6, -9.5], "range": [11.2, 9.3, 7.9], "range_without_RPBE": [0.9, 0.7, 0.7]}}}, "in_rev-vdW-DF2": {"apart": {"SiH2I2*": "I to 1 Si", "H*": "H to 1 Si", "SiHI2*": "Si to 1 Si"}, "along_the_path": {"before": {"eV_against_the_top_on_the_structures_mesh": -0.29, "parting_Si2–H4_Å": 1.49, "bonded": "no bond to the slab"}, "top": {"eV_against_the_top_on_the_structures_mesh": 0.0, "parting_Si2–H4_Å": 1.76, "bonded": "I to 1 Si (×2); H to 1 Pt"}, "after": {"eV_against_the_top_on_the_structures_mesh": -0.07, "parting_Si2–H4_Å": 2.19, "bonded": "I to 1 Si (×2); H to 1 Pt"}}, "at_the_top": {"bonds_to_the_slab_Å": {"I1–Si(s)": [2.79], "H4–Pt(s)": [1.82], "I5–Si(s)": [2.8]}, "own_bonds_Å": {"I1–Si2": 2.58, "Si2–H3": 1.52, "Si2–H4": 1.76, "Si2–I5": 2.57}, "bader_charge_e": -0.01, "bader_charges_e": {"I1": -0.33, "Si2": 1.41, "H3": -0.59, "H4": -0.15, "I5": -0.34}, "work_function_eV": {"clean": 5.07, "with_it": 4.48}, "d_band_centre_of_the_bonded_atoms_when_clean_eV": -3.52, "largest_move_of_a_slab_atom_Å": 0.16, "wavenumbers_cm-1": "201i 24 27 40 64 72 105 226 276 367 564 659 778 978 1956", "structure_Å": "I1 0.00 0.00 2.62; Si2 -1.11 2.33 2.60; H3 -1.46 2.44 4.08; H4 -1.39 2.35 0.86; I5 0.90 3.94 2.62; Si(s) 0.04 0.05 -0.16; Pt(s) -0.77 2.26 -0.84; Si(s) 1.23 3.49 -0.13"}}, "notes": ["SiH2I2* is taken as it lands from the gas, with no full bond from its Si to the slab. A form with one may be much lower, and may be the one in which it lands on another face.", "In RPBE the reactant lies above the free molecule at this structure, so that method's rates here mean little."], "run_times": ["a search for a fragment's poses with the learned potential PET-MAD (101 atoms): 768 s on 16 vCPUs (AMD EPYC).", "a search for a step's saddles with the learned potential PET-MAD (101 atoms): 1,812 s on 16 vCPUs (AMD EPYC).", "rev-vdW-DF2 search for a saddle and its ends in our DFT code, with the learned potential PET-MAD choosing the steps, 2 runs (101 atoms): 393 to 816 s each on 16 vCPUs (AMD EPYC).", "rev-vdW-DF2 relaxation of a slab in our DFT code (96 atoms): 43 s on 16 vCPUs (AMD EPYC).", "rev-vdW-DF2 single point on a slab in our DFT code, with a search for lower electronic states, 3 runs (96 to 101 atoms): 25 to 876 s each on 16 vCPUs (AMD EPYC, Intel Xeon).", "r²SCAN+rVV10 single point on a slab in our DFT code, with a search for lower electronic states, 2 runs (96 to 101 atoms): 137 to 338 s each on 16 vCPUs (AMD EPYC, Intel Xeon).", "optB88-vdW single point on a slab in our DFT code, with a search for lower electronic states, 2 runs (96 to 101 atoms): 42 to 139 s each on 16 vCPUs (AMD EPYC, Intel Xeon).", "RPBE single point on a slab in our DFT code, with a search for lower electronic states, 2 runs (96 to 101 atoms): 25 to 35 s each on 16 vCPUs (AMD EPYC).", "searches for saddles and their ends with a learned potential, and not DFT (101 atoms): 20 s on one shared H100.", "rev-vdW-DF2 force constants of an adsorbate by finite differences in our DFT code (101 atoms): 761 s on 16 vCPUs (Intel Xeon)."]}